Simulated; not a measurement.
{"formula": "MgZnW2N4", "space_group": "P-3m1", "property": "refractive index and optical absorption", "method": {"name": "r²SCAN by independent particles, moved to HSE06's gap, without excitons, local fields, phonons or spin–orbit coupling", "program": "dft", "known_error": "In our tests on 54 crystals with direct gaps over 1.2 eV, it missed the refractive index measured below the gap by 3% on average, while Abbe numbers were about a quarter too high, and absorption near the edge was often only half the measured."}, "notes": ["If p, d or f levels of W form a band edge, spin–orbit coupling mixes them, which can brighten a weak or forbidden transition, though not one that parity forbids, and can shrink the spread between polarisations.", "The onsets share the error of HSE06's gap. In our tests on 150 semiconductors to which it gave 1 to 4 eV, HSE06 missed the measured gap by 0.3 eV on average, and was up to about 1 eV too narrow in ionic ones.", "Coordinates of k are in the reciprocal axes of the conventional cell."], "structure": {"cell": {"a": 2.901, "c": 10.878}, "sites": [["Mg", "1a", 0, 0, 0], ["Zn", "1b", 0, 0, 0.5], ["W", "2c", 0, 0, 0.2502], ["N", "2d", "1/3", "2/3", 0.1293], ["N", "2d", "1/3", "2/3", 0.3696]], "relaxed_in": "r²SCAN", "starting_structure": "a calculated one from the Open Quantum Materials Database"}, "values": {"refractive_index_at_long_wavelengths": 3.14, "electronic_permittivity": 9.89, "refractive_index_at_589_nm": 3.43, "refractive_index_at_589_nm_by_polarisation": {"across c": 3.67, "along c": 2.92}, "birefringence_at_long_wavelengths": 0.525, "birefringence_at_589_nm": 0.747, "abbe_number": null, "onset_of_direct_absorption_at_1_per_μm_eV": 2.7, "onset_above_band_gap_eV": 1.31, "onset_of_direct_absorption_at_10_per_μm_eV": 3.05, "direct_absorption_at_589_nm_per_μm": 0, "efficiency_of_an_ideal_solar_cell_0.5_μm_thick_by_direct_absorption_percent": 4.0}, "ground_state": {"method": "r²SCAN", "program": "dft", "energy_above_hull_meV_per_atom": 66, "magnetic_order": "none"}, "notes_on_the_results": {"notes": ["Every transition is moved up by 0.55 eV, which makes the least direct gap 2.59 eV, as in HSE06. The band gap in HSE06 is 1.39 eV, and without phonons nothing is absorbed between the two.", "The transition across r²SCAN's least direct gap, at a point near k = (0.11, 0, 0), is weak: its Kane energy 2|p|²/m is 0.02 eV, as a mean over polarisations (0.03 across c and 0.00 along c). The first transition at that point whose mean Kane energy is 1 eV or more lies 0.87 eV higher.", "Some polarisation reaches 1 per μm at 2.67 eV, and at 3.02 eV all of them do, a spread of 0.35 eV. By axis, it is first reached at 2.67 eV across c and 3.02 eV along c.", "Up to 10 eV, the mean ε₂, smoothed by 0.1 eV, has peaks of 11 at 3.3 eV, 11 at 4.4 eV, 13 at 6.9 eV and 11 at 8.6 eV.", "The mean index rises by 0.3283 from 656 to 486 nm, for an Abbe number of 7.4, which doesn't count, since the crystal absorbs at or near those wavelengths.", "Sunlight (AM1.5G) offers 33.3 mA/cm² above the band gap of 1.39 eV, of which a film 500 nm thick on a mirror, with no reflection at its front, absorbs 4.2 by direct transitions. With only the radiative loss of a perfect absorber with that gap, a film's efficiency would be 4.0%. With so indirect a gap a real film also absorbs with a phonon's help, as silicon does, and could be far more efficient.", "The remaining notes are on the crystal's structure and ground state.", "At its size, the gap in r²SCAN is typically 20 to 40% too narrow, by our tests, and can be under half the real one."]}, "run_times": {"this_property": ["HSE06 single point with band energies (8 atoms, 225 k-points, bands at 4 k-points): 16 s on 16 vCPUs (AMD EPYC).", "HSE06 single point (8 atoms, 225 k-points): 10 s on 16 vCPUs (AMD EPYC).", "r²SCAN single point with independent-particle optics (8 atoms, 576 k-points, 66 bands, k·p interpolation between the k-points): 27 s on 4 vCPUs (AMD EPYC).", "r²SCAN single point with independent-particle optics (8 atoms, 576 k-points, 1 k-point for the optics, 22 empty bands): 10 s on 4 vCPUs (AMD EPYC).", "Together these used 9.4 vCPU-minutes."]}}